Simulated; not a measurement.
{"formula": "Ba3Ti20O40", "space_group": "C2/m", "property": "band gap", "method": {"name": "HSE06, without phonons or spin–orbit coupling", "program": "dft", "known_error": "In our tests on seven magnetic oxides of Ti or V, HSE06's gap was 0.9 to 2.2 eV wider than the measured one."}, "notes": ["Whether the gap is direct is left open, since the calculated cell is nearly 5 copies of a smaller one, whose bands it folds together.", "HSE06 can hold up moments and open a false gap in a compound that is really a metal, as many with one d electron or a mixed valence are.", "The remaining notes are on the crystal's structure and ground state.", "r²SCAN+U can choose the wrong magnetic order, or give one to a crystal that really has none.", "A U can give moments to a compound with one d electron that really has none, as it does the metal SrVO₃, and VO₂, whose ions really pair."], "caution": "The crystal's structure or ground state is in some doubt; see the notes after the results.", "structure": {"cell": {"a": 14.188, "b": 14.857, "c": 9.963, "beta": 133.18}, "sites": [["Ba", "2a", 0, 0, 0], ["Ba", "4g", 0, 0.3632, 0], ["Ti", "4i", 0.1529, 0, 0.4926], ["Ti", "4i", 0.3449, 0, 0.1854], ["Ti", "8j", 0.139, 0.2027, 0.4613], ["Ti", "8j", 0.1444, 0.4036, 0.4761], ["Ti", "8j", 0.1618, 0.0963, 0.816], ["Ti", "8j", 0.1732, 0.3014, 0.8198], ["O", "4i", 0.0332, 0, 0.7202], ["O", "4i", 0.3004, 0, 0.9467], ["O", "4i", 0.347, 0, 0.3825], ["O", "4i", 0.3434, 0, 0.6556], ["O", "8j", 0.0383, 0.3921, 0.7251], ["O", "8j", 0.0412, 0.2012, 0.7169], ["O", "8j", 0.1533, 0.2981, 0.6112], ["O", "8j", 0.1539, 0.1007, 0.6132], ["O", "8j", 0.1607, 0.2975, 0.3559], ["O", "8j", 0.1625, 0.098, 0.363], ["O", "8j", 0.2078, 0.2995, 0.057], ["O", "8j", 0.204, 0.101, 0.0527]], "relaxed_in": "r²SCAN+U (U = 1.4 eV on Ti)", "starting_structure": "a calculated one from the Materials Project"}, "values": {"band_gap_eV": 1.29, "gap_type": null, "least_direct_gap_eV": null, "sizes_of_the_largest_moments_within_atomic_spheres_μB": {"Ti": 0.58}}, "ground_state": {"method": "r²SCAN+U", "program": "dft", "energy_above_hull_meV_per_atom": 0, "band_gap_eV": 0.71, "magnetic_order": "ferrimagnetic", "kind_of_order_is_decided_in_this_method": false}, "notes_on_the_results": {"notes": ["The remaining notes are on the crystal's structure and ground state.", "The magnetic order is undecided, since the lowest states are too close to rank with confidence."]}, "run_times": {"this_property": ["HSE06 single point with band energies (63 atoms, 2×2×2 k-mesh, bands at 2 k-points, spin-polarised): 1.9 min on 32 vCPUs (AMD EPYC)."]}}